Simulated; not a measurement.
{"formula": "GeF2", "space_group": "P2_12_12_1", "property": "orbital make-up of the electronic states", "method": {"name": "r²SCAN+rVV10, with Löwdin's projections of the states", "program": "our DFT code", "known_error": "In our tests on 61 crystals, our DFT code and VASP agreed within 0.05 eV on a centre and 1 point on a share nine times in ten, but another choice of orbitals often changes a share by 10 to 60% of itself, and typically moves a centre by 0.1 eV, or by 0.3 for an early metal's d and 0.7 for a metal's p."}, "notes": ["Our DFT code projects the states on free atoms' orbitals, made orthogonal by Löwdin's method, and our own script averages over energy, so counts and shares are approximate.", "A shell's centre is the mean energy of the middle 80% of its filled states, over all its element's atoms, and its marks are the means around their 10% and 90% points. Its count includes its share of the bonds, so a formally empty shell has one too.", "What a shell has below the lowest energy that is counted, as in the 2s bands of N, O and F, is left out, so its count can be short.", "Energies are from the valence-band top, and states are counted down to −12 eV, or −17 for Ge 4s. A shell may have gaps between its marks, so its centre is a mean and needn't be a level. Weight in a distant band can pull a mark far out, and the centre too.", "The shares of the highest filled and the lowest empty state are means over any states that are degenerate with them. Those within 0.3 eV can differ, since a flatter band nearby can outweigh that state.", "The rest of the states lies in shells that aren't named, such as most elements' outer s, or in no orbital, as between the atoms.", "The remaining notes are on the crystal's structure and ground state.", "The gap of a halide in r²SCAN+rVV10 is typically 25 to 35% too narrow, by our tests."], "values": {"filled_shells": {"Ge 4s": {"electrons_per_atom": 1.7, "centre_eV": -3.82, "lower_mark_eV": -8.7, "upper_mark_eV": -0.4}, "Ge 4p": {"electrons_per_atom": 1.0, "centre_eV": -3.48, "lower_mark_eV": -6.2, "upper_mark_eV": -0.4}, "F 2p": {"electrons_per_atom": 5.6, "centre_eV": -4.19, "lower_mark_eV": -6.8, "upper_mark_eV": -2.6}}, "shares_within_0.3_eV_of_the_valence_band_top_percent": {"Ge 4s": 44, "F 2p": 31, "Ge 4p": 24, "the rest": 1}, "shares_within_0.3_eV_of_the_conduction_band_bottom_percent": {"Ge 4p": 80, "F 2p": 7, "Ge 4s": 1, "the rest": 11}, "shares_of_the_highest_filled_state_percent": {"Ge 4s": 48, "F 2p": 26, "Ge 4p": 26, "the rest": 1}, "shares_of_the_lowest_empty_state_percent": {"Ge 4p": 81, "F 2p": 7, "the rest": 12}}, "structure": {"cell": {"a": 4.457, "b": 5.118, "c": 8.019}, "sites": [["Ge", "4a", 0.2479, 0.0052, 0.1271], ["F", "4a", 0.0398, 0.5885, 0.5276], ["F", "4a", 0.069, 0.2337, 0.2841]], "relaxed_in": "r²SCAN+rVV10", "starting_structure": "a measured one from the Crystallography Open Database"}, "ground_state": {"method": "r²SCAN+rVV10", "program": "our DFT code", "energy_above_hull_meV_per_atom": 21, "magnetic_order": "none"}, "notes_on_the_results": {"notes": ["The remaining notes are on the crystal's structure and ground state.", "Its volume ends 9% smaller than in the measured structure from which it began. The calculation leaves out thermal and zero-point expansion."]}, "run_times": {"this_property": ["Our DFT code, r²SCAN+rVV10 single point with density of states (12 atoms, 90 k-points, 1,001-point k-mesh for the density of states): 30 s on 16 vCPUs (Intel Xeon)."]}}